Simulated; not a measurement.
{"formula": "Y2Rh6P", "space_group": "Fm-3m", "property": "optical response and colour of a metal", "method": {"name": "r²SCAN", "program": "dft", "known_error": "In our tests on 21 metals, its reflectance near 633 nm missed the measured one by 4 percentage points in the median, but by 19 to 28 in copper, TiN and AuAl₂, and in an earlier test by 38 in VN."}, "notes": ["The spectrum is that of independent particles, without local fields or spin–orbit coupling. The free electrons' damping isn't calculated, but taken as 0.1 eV. The transitions between bands are smeared by 0.1 eV, and their lifetimes, which would smooth peaks and dips, are left out.", "A reflectance is a flat surface's at normal incidence, and the colour is that of its mirror reflection in daylight. They and ε are means over polarisations. The film is free-standing and has that mean ε, and the sunlight is AM1.5G. The sphere is far smaller than the wavelength, and a value for a range is a mean over photon energy.", "The lowest plasmon is taken as the first energy at which ε₁ rises through zero with an ε₂ under 2, or under 5 if that zero is sharp. The strongest peak of energy loss can lie far higher. Over 8 eV ε₁ often grazes zero, so the plasmon can be many eV wide, and another zero could have counted. Its energy hasn't been tested against measurement."], "values": {"unscreened_plasma_energy_of_free_electrons_eV": 4.34, "lowest_plasmon_eV": 11.45, "interband_onset_eV": null, "reflectance_percent": {"450 nm": 48, "550 nm": 61, "633 nm": 57, "650 nm": 56}, "permittivity_at_633_nm": {"ε1": 3.6, "ε2": 28}, "interband_ε2": {"0.5 eV": 52, "0.75 eV": 28, "1 eV": 14, "1.25 eV": 19, "1.5 eV": 26, "2 eV": 28, "3 eV": 13, "5 eV": 10}, "colour_CIELAB": {"L*": 81, "a*": -3, "b*": 10, "C*": 11}, "sunlight_absorbed_by_an_opaque_piece_percent": 43, "daylight_through_a_10_nm_film_percent": 20, "absorption_of_a_small_sphere_in_water_um2_per_um3": {"400 to 700 nm": 15, "700 to 1350 nm": 5.5}, "mean_interband_ε2_from_800_to_2500_nm": 24}, "structure": {"cell": {"a": 8.356}, "sites": [["Y", "8c", 0.25, 0.25, 0.25], ["Rh", "24e", 0.2665, 0, 0], ["P", "4a", 0, 0, 0]], "relaxed_in": "r²SCAN", "starting_structure": "a calculated one from the Alexandria database"}, "ground_state": {"method": "r²SCAN", "program": "dft", "energy_above_hull_meV_per_atom": 0, "magnetic_order": "none"}, "notes_on_the_results": {"notes": ["The mean ε₁ first rises through zero at 1.08 eV, but with an ε₂ of 16 that is too damped to count as a plasmon. The lowest zero that is sharp, or has little loss, is the plasmon at 11.45 eV.", "Up to 8 eV, the mean ε₂ of the transitions between bands has a local peak of 28 at 2.0 eV. It is already over 1 at 0.3 eV, the lowest energy that is looked at, so no onset is given. A clear window, in which it stays under 1 just above the plasmon, is looked for only where the plasmon lies under 5 eV.", "The absorption of a small sphere of it in water has no strong, clear peak between 0.5 and 5 eV, but rises to 51 μm² per μm³ by 5 eV. The sphere's plasmon needs ε₁ near −3.5 and a small ε₂."]}, "run_times": {"this_property": ["r²SCAN single point with independent-particle optics (9 atoms, 432 k-points, 151 bands, k·p interpolation between the k-points): 63 s on 4 vCPUs (AMD EPYC)."]}}